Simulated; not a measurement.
{"formula": "Tl2AcNp3O12", "space_group": "C2/m", "property": "Mössbauer parameters", "of": {"nucleus": "237Np"}, "method": {"name": "r²SCAN", "program": "dft", "known_error": "In our tests its isomer shifts missed 6 measured ones by 6 mm/s on average, of a range of 92."}, "notes": ["The parameters are for atoms at rest. They are calculated with harder PAW data than usual. Velocities are for the γ ray of 59.54 keV. They are calculated without the U, on the structure and in the magnetic order that r²SCAN+U gave. The coupling is eQVzz, for the ground level's tabulated quadrupole moment Q of +3886 mb (Stone, IAEA, INDC(NDS)-0833, 2021). A site's number counts its element's sites in the structure's order.", "The isomer shift is against NpAl₂, from the density at the nucleus by a straight line that is fitted to the measured shifts of 6 sites. So few sites, of which only one is in a metal, make the known error itself unsure. The one of Np(VI) was missed by 16 mm/s when it was left out of the fit. We haven't compared this nucleus's calculated couplings with measured ones.", "Spin–orbit coupling is left out, which can move the gradients at and beside Tl and Np. In our tests it moved some heavy elements' by next to nothing, and Bi's in Bi₂Se₃ by over half.", "The gradients are those of the magnetic state, whose order, uneven filling of the orbitals or slight distortion can give a site a gradient or an asymmetry that the structure's symmetry forbids.", "The remaining notes are on the crystal's structure and ground state.", "The ground state's moments on neptunium are the spins alone, without the orbital moments that spin–orbit coupling brings. The real moments on neptunium, and their order, may be quite different, or they may vanish.", "With spin–orbit coupling a gap in r²SCAN+U is usually too narrow, so it needn't be nearer the real one than the gap without.", "r²SCAN+U can choose the wrong magnetic order, or give one to a crystal that really has none.", "With a U, an order of the f orbitals can distort a crystal far more than it really does."], "caution": "The crystal's structure or ground state is in some doubt; see the notes after the results.", "values": {"sites": {"Np1": {"isomer_shift_mm_per_s": -81, "quadrupole_coupling_mm_per_s": null}, "Np2": {"isomer_shift_mm_per_s": -58, "quadrupole_coupling_mm_per_s": null}}, "mean_isomer_shift_mm_per_s": -66}, "structure": {"cell": {"a": 11.881, "b": 8.145, "c": 7.225, "beta": 115.99}, "sites": [["Tl", "4i", 0.3938, 0, 0.6293], ["Ac", "2a", 0, 0, 0], ["Np", "2c", 0, 0, 0.5], ["Np", "4e", 0.25, 0.25, 0], ["O", "4i", 0.1385, 0, 0.4452], ["O", "4i", 0.2503, 0, 0.0935], ["O", "8j", 0.0733, 0.1714, 0.7404], ["O", "8j", 0.1473, 0.2866, 0.131]], "relaxed_in": "r²SCAN+U (U = 1 eV on Np)", "starting_structure": "a calculated one from the Alexandria database"}, "ground_state": {"method": "r²SCAN+U", "program": "dft", "energy_above_hull_meV_per_atom": 52, "magnetic_order": "antiferromagnetic"}, "notes_on_the_results": {"notes": ["At Np1 the calculation gives a quadrupole coupling eQVzz of +177.72 mm/s, from Vzz = +90.8 along a (towards a neighbouring O) and η = 0.63, with Vzz in 10²¹ V/m².", "At Np2 the calculation gives a quadrupole coupling eQVzz of +132.17 mm/s, from Vzz = +67.5 towards a neighbouring O and η = 0.94, with Vzz in 10²¹ V/m².", "No quadrupole coupling is given as a value, since the f shell may be partly filled, and this calculation can't be relied on for which of its orbitals are filled.", "No hyperfine field is given, since at Np it usually comes mostly from the 5f electrons' orbital moment, which needs spin–orbit coupling.", "The remaining notes are on the crystal's structure and ground state.", "The crystal's relaxation began in space group R-3m with 18 atoms in the primitive cell, and didn't keep that symmetry.", "The electrons with a U may settle in several states, and this is the lowest that a search found in this cell."]}, "run_times": {"this_property": ["r²SCAN single point, 2 runs (18 atoms, spin-polarised): 34 s (36 k-points) and 60 s (5×5×5 k-mesh) on 16 vCPUs (Intel Xeon).", "r²SCAN single point with electric field gradients (18 atoms, 5×5×5 k-mesh, spin-polarised, 800 eV cutoff): 89 s on 16 vCPUs (AMD EPYC).", "Together these used 49 vCPU-minutes."]}}